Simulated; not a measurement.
{"formula": "Pd5AuIn6", "space_group": "Cmmm", "property": "plasma frequency and Fermi velocity", "method": {"name": "r²SCAN", "program": "The DFT code and BoltzTraP2 26.3.1", "known_error": "In our tests on 28 metals, its plasma frequencies missed the measured ones by 13% in the median and were mostly too high, most of all in the magnets Fe and FeSn, at 1.7 and 2.6 times the measured."}, "notes": ["BoltzTraP2 interpolated the bands from 5481 irreducible k-points. The sums over the Fermi surface are at 300 K, without spin–orbit coupling. The plasma frequency is Drude's, unscreened. All electrons are taken to have one mean free path λ, which isn't calculated. Correlations that make electrons heavier are left out."], "values": {"plasma_frequency_eV": 6.95, "rms_fermi_velocity_1e5_m_per_s": 10.4, "resistivity_times_mean_free_path_1e-16_ohm_m2": 11.0, "lowest_plasma_frequency_eV": 6.64, "highest_plasma_frequency_eV": 7.39, "resistivity_times_mean_free_path_along_best_axis_1e-16_ohm_m2": 9.96, "resistivity_times_mean_free_path_along_worst_axis_1e-16_ohm_m2": 11.9}, "structure": {"cell": {"a": 4.655, "b": 14.052, "c": 6.541}, "sites": [["Pd", "2a", 0, 0, 0], ["Pd", "4i", 0, 0.3397, 0], ["Pd", "4j", 0, 0.3298, 0.5], ["Au", "2d", 0, 0, 0.5], ["In", "4l", 0, 0.5, 0.2484], ["In", "8n", 0, 0.1699, 0.2449]], "relaxed_in": "r²SCAN", "starting_structure": "a calculated one from the Alexandria database"}, "ground_state": {"method": "r²SCAN", "program": "dft", "energy_above_hull_meV_per_atom": 37, "magnetic_order": "none"}, "notes_on_the_results": {"notes": ["The plasma frequency is 7.39 eV along a, 6.79 along c and 6.64 along b, with a root mean square of 6.95. On their own k-mesh, these sums have 0.31 states per eV and atom at the Fermi level.", "The resistivity times λ is 9.96 × 10⁻¹⁶ Ω m² along a, 11.4 along c and 11.9 along b, with a harmonic mean of 11.0.", "The remaining notes are on the crystal's structure and ground state.", "The crystal's relaxation began in space group P2/m with 12 atoms in the primitive cell, and ended within 0.03 Å of the higher symmetry of space group Cmmm."]}, "run_times": {"this_property": ["r²SCAN single point with band energies, 15 runs (12 atoms, 192 k-points): from 18 s (bands at 284 k-points) to 41 s (bands at 914 k-points) on 16 vCPUs (AMD EPYC), summing to 7.6 min.", "BoltzTraP2, band interpolation and Boltzmann transport, 4 runs (12 atoms, 8 bands): from 16 s (108 irreducible k-points) to 39 s (1,958 irreducible k-points) on 4 vCPUs (AMD EPYC), summing to 95 s.", "BoltzTraP2, band interpolation and Boltzmann transport (12 atoms, 8 bands, 5,481 irreducible k-points): 80 s on 32 vCPUs (Intel Xeon).", "Together these used 2.8 vCPU-hours."]}}